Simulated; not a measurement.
{"formula": "Na5I4Cl", "space_group": "I4/mmm", "property": "orbital make-up of the electronic states", "method": {"name": "r²SCAN+rVV10, with Löwdin's projections of the states", "program": "our DFT code", "known_error": "In our tests on 61 crystals, our DFT code and VASP agreed within 0.05 eV on a centre and 1 point on a share nine times in ten, but another choice of orbitals often changes a share by 10 to 60% of itself, and typically moves a centre by 0.1 eV, or by 0.3 for an early metal's d and 0.7 for a metal's p."}, "notes": ["Our DFT code projects the states on free atoms' orbitals, made orthogonal by Löwdin's method, and our own script averages over energy, so counts and shares are approximate.", "A shell's centre is the mean energy of the middle 80% of its filled states, over all its element's atoms, and its marks are the means around their 10% and 90% points. Its count includes its share of the bonds, so a formally empty shell has one too.", "Energies are from the valence-band top, and states are counted down to −17 eV. A shell may have gaps between its marks, so its centre is a mean and needn't be a level. Weight in a distant band can pull a mark far out, and the centre too.", "The shares of the highest filled and the lowest empty state are means over any states that are degenerate with them. Those within 0.3 eV can differ, since a flatter band nearby can outweigh that state.", "These states are calculated without spin–orbit coupling, which would split I 5p.", "The remaining notes are on the crystal's structure and ground state.", "The gap of a halide in r²SCAN+rVV10 is typically 25 to 35% too narrow, by our tests.", "With spin–orbit coupling a gap in r²SCAN+rVV10 is usually too narrow, so it needn't be nearer the real one than the gap without."], "caution": "Some of these results are doubtful; see the notes after them.", "structure": {"cell": {"a": 4.446, "c": 31.174}, "sites": [["Na", "2a", 0, 0, 0], ["Na", "4e", 0, 0, 0.2005], ["Na", "4e", 0, 0, 0.4102], ["I", "4e", 0, 0, 0.0971], ["I", "4e", 0, 0, 0.3029], ["Cl", "2b", 0, 0, 0.5]], "relaxed_in": "r²SCAN+rVV10", "starting_structure": "a calculated one from the Alexandria database"}, "values": {"filled_shells": {"I 5p": {"electrons_per_atom": 5.7, "centre_eV": -0.98, "lower_mark_eV": -2.0, "upper_mark_eV": -0.3}, "Cl 3p": {"electrons_per_atom": 5.8, "centre_eV": -1.82, "lower_mark_eV": -2.3, "upper_mark_eV": -1.1}}, "shares_within_0.3_eV_of_the_valence_band_top_percent": {"I 5p": 98, "Cl 3p": 1, "the rest": 1}, "shares_within_0.3_eV_of_the_conduction_band_bottom_percent": {"I 5p": 4, "the rest": 96}, "shares_of_the_highest_filled_state_percent": {"I 5p": 99, "Cl 3p": 1}, "shares_of_the_lowest_empty_state_percent": {"I 5p": 1, "the rest": 99}}, "ground_state": {"method": "r²SCAN+rVV10", "program": "our DFT code", "energy_above_hull_meV_per_atom": 29, "magnetic_order": "none"}, "notes_on_the_results": {"notes": ["The rest of the states lies in shells that aren't named, such as most elements' outer s, or in no orbital, as between the atoms. At the conduction-band bottom it is so large that the named shells are a poor description. Most metals' empty p shells aren't projected on, so their neighbours' counts and shares take in part of that weight."]}, "run_times": {"this_property": ["Our DFT code, r²SCAN+rVV10 single point with density of states (10 atoms, 6×6×6 k-mesh, 13×13×13 k-mesh for the density of states): 30 s on 16 vCPUs (Intel Xeon)."]}}